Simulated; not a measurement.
{"series": "Films of VSi2 (C40) with diffuse faces", "what_changes": "the face and the current's direction", "about": "These values are gathered from the members' own records, and the series may have further members that aren't given here. A pair of members is compared in the methods that have both. The methods disagree on it if two put it in opposite orders, each by more than any stated margin, and it's otherwise too close to tell if one is within that margin. Signs are counted likewise. A percentage is null where the mean size is within the margin. Agreement between methods doesn't show that they're right.", "quantities": [{"quantity": "the resistivity at 10 nm and 295 K, in µΩ cm", "methods_and_checks": ["Plane-wave PAW DFT, on perfect crystals, each at its functional's own 0 K lattice. Each film or square line is a flawless single crystal at 295 K, with the bulk's bands, and with walls that are assumed to scatter every electron diffusely. Grain boundaries, liners, surface states and confinement are left out, so the narrowest widths only show that model's limit. It's solved in the relaxation-time approximation, in which each state takes the transport time of the nearest patch of the Fermi surface in the bulk's full Boltzmann solution for scattering by phonons. A mean is over 192 evenly spread orientations, as for long grains in series. This model passed its lab check on elemental metals' films. With diffuse faces the main method differed from 16 measured rises in resistivity of thin single-crystal films, of 6 elemental metals and nearly all from one laboratory, by 39% on average (12 too low), where our limit for passing is 50%, and gave about half of the one magnet's. It differed from 12 less certain values by a factor of 1.5 on average. An earlier study of this model missed a stricter limit on more films. Lines are unchecked. No compound has a firm check. The indices count a conventional cell whose a, b and c are 4.53, 4.53 and 6.33 Å."], "members": [{"member": "(0001), with the current along [11-20]", "r²SCAN": 76.6, "PBEsol": 66.8, "RPBE": 74.1}, {"member": "(0001), with the current at right angles to [11-20]", "r²SCAN": 76.6, "PBEsol": 66.8, "RPBE": 74.1}, {"member": "(10-10), with the current along [-12-10]", "r²SCAN": 77.3, "PBEsol": 67.9, "RPBE": 75.1}, {"member": "(10-10), with the current at right angles to [-12-10]", "r²SCAN": 37.4, "PBEsol": 36.6, "RPBE": 40.1}, {"member": "(11-20), with the current along [0001]", "r²SCAN": 37.5, "PBEsol": 36.6, "RPBE": 40.2}, {"member": "(11-20), with the current at right angles to [0001]", "r²SCAN": 78.6, "PBEsol": 69.0, "RPBE": 76.5}, {"member": "(10-11), with the current along [-12-10]", "r²SCAN": 78.2, "PBEsol": 68.5, "RPBE": 75.7}, {"member": "(10-11), with the current at right angles to [-12-10]", "r²SCAN": 56.0, "PBEsol": 51.8, "RPBE": 57.3}], "agreement": {"margin": 0.7, "all methods": {"on_each_member's_sign": {"agree": 8, "disagree": 0}, "on_each_pair's_order": {"agree": 22, "disagree": 0, "too_close_to_tell": 6}}, "PBEsol against r²SCAN": {"on_each_member's_sign": {"agree": 8, "disagree": 0}, "on_each_pair's_order": {"agree": 22, "disagree": 0, "too_close_to_tell": 6}, "mean_difference": -6.77, "mean_absolute_difference_as_percent_of_the_mean_size": 10.5, "mean_absolute_difference_in_changes_between_members_as_percent_of_their_mean_size": 22.3}, "RPBE against r²SCAN": {"on_each_member's_sign": {"agree": 8, "disagree": 0}, "on_each_pair's_order": {"agree": 22, "disagree": 0, "too_close_to_tell": 6}, "mean_difference": -0.637, "mean_absolute_difference_as_percent_of_the_mean_size": 3.6, "mean_absolute_difference_in_changes_between_members_as_percent_of_their_mean_size": 13.3}}}]}